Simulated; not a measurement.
{"formula": "C16H38Br2N2O2", "space_group": "P-1", "property": "effective masses", "method": {"name": "r²SCAN+rVV10 without spin–orbit coupling or phonons, as the bare bands' conductivity masses, averaged over each edge's carriers at 300 K", "program": "The DFT code and BoltzTraP2 26.3.1"}, "notes": ["A carrier's mass is the harmonic mean over directions.", "The distance to the next band is the least at one k-point, among the states within 0.1 eV of the edge.", "A density-of-states mass gives the effective density of states at 300 K, and can lie under the conductivity mass where a band isn't parabolic.", "Values are capped at 50 mₑ. A heavier mass is only rough, and the interpolation's noise can make it far too light.", "Coordinates of k are in the reciprocal axes of the conventional cell.", "The remaining notes are on the crystal's structure and ground state.", "In a crystal of molecules, the gap in r²SCAN+rVV10 was typically 35 to 45% narrower than by G₀W₀ in our tests."], "caution": "Some of these results are doubtful; see the notes after them.", "values": {"electron_mass_mₑ": 1.2, "electron_masses_by_direction_mₑ": {"at 25° from [1−10]": 0.72, "at 4° from [10−1]": 1.4, "at 6° from [111]": 2.2}, "electron_density_of_states_mass_mₑ": 1.3, "effective_density_of_conduction_states_at_300_K_per_cm3": 3.7e+19, "conduction_bottom_at": "Γ", "distance_to_the_next_conduction_band_eV": 0.62, "hole_mass_mₑ": 9.3, "hole_masses_by_direction_mₑ": {"at 13° from [011]": 4.7, "at 17° from [01−1]": 10, "at 2° from the normal to the bc plane": "over 50"}, "hole_density_of_states_mass_mₑ": 8.2, "effective_density_of_valence_states_at_300_K_per_cm3": 5.9e+20, "valence_top_at": "zone-boundary point k = (0, 0.5, 0.5)", "distance_to_the_next_valence_band_eV": 0.01}, "structure": {"cell": {"a": 8.214, "b": 7.932, "c": 8.557, "alpha": 82.84, "beta": 77.31, "gamma": 65.45}, "sites": [["C", "2i", 0.0532, 0.1408, 0.3493], ["C", "2i", 0.0614, 0.2884, 0.2196], ["C", "2i", 0.2527, -0.0021, 0.3394], ["C", "2i", 0.255, 0.3784, 0.3434], ["C", "2i", 0.3061, 0.3712, 0.0481], ["C", "2i", 0.3642, 0.0773, 0.21], ["C", "2i", 0.4176, 0.4801, 0.4982], ["C", "2i", 0.4322, 0.3967, 0.3412], ["H", "2i", 0.0011, 0.1987, 0.4683], ["H", "2i", 0.0357, 0.9212, 0.6722], ["H", "2i", 0.0376, 0.5703, 0.7553], ["H", "2i", 0.0547, 0.2511, 0.1032], ["H", "2i", 0.127, 0.8289, 0.0801], ["H", "2i", 0.1438, 0.5158, 0.3422], ["H", "2i", 0.2068, 0.9217, 0.932], ["H", "2i", 0.2223, 0.301, 0.4516], ["H", "2i", 0.2258, 0.5201, 0.0513], ["H", "2i", 0.2708, 0.8628, 0.3042], ["H", "2i", 0.2944, -0.0192, 0.4551], ["H", "2i", 0.28, 0.3124, 0.9524], ["H", "2i", 0.295, 0.6093, 0.5157], ["H", "2i", 0.3746, 0.0286, 0.0931], ["H", "2i", 0.3991, 0.3855, 0.5988], ["H", "2i", 0.4506, 0.3409, 0.0319], ["H", "2i", 0.4587, 0.4866, 0.24], ["H", "2i", 0.4993, 0.0512, 0.2297], ["H", "2i", 0.4514, 0.7379, 0.6723], ["O", "2i", 0.2414, 0.8175, 0.0093], ["N", "2i", 0.2507, 0.2832, 0.2029], ["Br", "2i", 0.1413, 0.1795, 0.7594]], "relaxed_in": "r²SCAN+rVV10", "starting_structure": "a measured one from the Crystallography Open Database"}, "ground_state": {"method": "r²SCAN+rVV10", "program": "dft", "energy_above_hull_meV_per_atom": 90, "magnetic_order": "none"}, "notes_on_the_results": {"notes": ["Holes, whose edge lies at the zone-boundary point k = (0, 0.5, 0.5): 4.72 mₑ at 13° from [011], 10.1 at 17° from [01−1] and 83 at 2° from the normal to the bc plane, with a harmonic mean of 9.28. Their density-of-states mass, with all bands and valleys, is 8.18 mₑ. At the edge's own wavevector, the next band lies 0.16 eV lower. Among the states within 0.1 eV of the edge, that vertical distance falls to about 0.01 eV.", "The remaining notes are on the crystal's structure and ground state.", "Its volume ends 7% smaller than in the measured structure from which it began. The calculation leaves out thermal and zero-point expansion."], "on_the_method": {"known_error": "We have no test on crystals of molecules or on bands as narrow as its holes', whose masses depend strongly on the functional, and whose real carriers often hop as small polarons."}}, "run_times": {"this_property": ["r²SCAN+rVV10 single point with band energies, 5 runs (60 atoms, 3×3×3 k-mesh): from 10 s (bands at 61 k-points) to 33 s (bands at 320 k-points) on 16 vCPUs (AMD EPYC), summing to 2.2 min.", "BoltzTraP2, band interpolation and Boltzmann transport (60 atoms, 8 bands, 582 irreducible k-points): 6 s on 4 vCPUs (AMD EPYC).", "Together these used 35 vCPU-minutes."]}}